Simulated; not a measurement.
{"formula": "Sc3Ni2Al4", "space_group": "P-6", "property": "optical response and colour of a metal", "method": {"name": "r²SCAN", "program": "dft", "known_error": "In our tests on 21 metals, its reflectance near 633 nm missed the measured one by 4 percentage points in the median, but by 19 to 28 in copper, TiN and AuAl₂, and in an earlier test by 38 in VN."}, "notes": ["The spectrum is that of independent particles, without local fields or spin–orbit coupling. The free electrons' damping isn't calculated, but taken as 0.1 eV. The transitions between bands are smeared by 0.1 eV, and their lifetimes, which would smooth peaks and dips, are left out.", "A reflectance is a flat surface's at normal incidence, and the colour is that of its mirror reflection in daylight. They and ε are means over polarisations. The film is free-standing and has that mean ε, and the sunlight is AM1.5G. The sphere is far smaller than the wavelength, and a value for a range is a mean over photon energy.", "The lowest plasmon is taken as the first energy at which ε₁ rises through zero with an ε₂ under 2, or under 5 if that zero is sharp. The strongest peak of energy loss can lie far higher. Over 8 eV ε₁ often grazes zero, so the plasmon can be many eV wide, and another zero could have counted. Its energy hasn't been tested against measurement."], "caution": "Some of these results are doubtful; see the notes after them.", "values": {"unscreened_plasma_energy_of_free_electrons_eV": 3.19, "least_unscreened_plasma_energy_over_polarisations_eV": 1.4, "polarisation_of_plasmon_and_onset": "along c", "lowest_plasmon_eV": 15.26, "interband_onset_eV": null, "reflectance_percent": {"450 nm": 51, "550 nm": 57, "633 nm": 58, "650 nm": 58}, "permittivity_at_633_nm": {"ε1": -1.7, "ε2": 24}, "interband_ε2": {"0.5 eV": 21, "0.75 eV": 28, "1 eV": 41, "1.25 eV": 41, "1.5 eV": 30, "2 eV": 23, "3 eV": 14, "5 eV": 8.7}, "plasmonic_quality_−ε1/ε2_at_633_nm": 0.07, "colour_CIELAB": {"L*": 80, "a*": -2, "b*": 5, "C*": 5}, "sunlight_absorbed_by_an_opaque_piece_percent": 41, "daylight_through_a_10_nm_film_percent": 21, "width_of_hyperbolic_range_eV": 0.44, "absorption_of_a_small_sphere_in_water_um2_per_um3": {"400 to 700 nm": 15, "700 to 1350 nm": 4.2}, "mean_interband_ε2_from_800_to_2500_nm": 33}, "structure": {"cell": {"a": 7.101, "c": 3.412}, "sites": [["Sc", "3j", 0.0274, 0.4161, 0], ["Ni", "1a", 0, 0, 0], ["Ni", "1d", "1/3", "2/3", 0.5], ["Al", "1f", "2/3", "1/3", 0.5], ["Al", "3k", 0.2482, 0.2454, 0.5]], "relaxed_in": "r²SCAN", "starting_structure": "a calculated one, made by putting other elements into a structure from the Materials Project or the Crystallography Open Database and relaxing it with the learned potential PET-OMat"}, "ground_state": {"method": "r²SCAN", "program": "dft", "energy_above_hull_meV_per_atom": 12, "magnetic_order": "none"}, "notes_on_the_results": {"notes": ["The free electrons' plasma energy is 3.19 eV (1.4 across c and 5.2 along c). The plasmon is given for light polarised along c, where the crystal conducts best. That polarisation's ε₁ first rises through zero at 1.42 eV, but with an ε₂ of 21 that is too damped to count as a plasmon. The lowest zero that is sharp, or has little loss, is the plasmon at 15.26 eV.", "Up to 8 eV, the mean ε₂ of the transitions between bands has a local peak of 43 at 1.1 eV. For light polarised along c, the ε₂ of the transitions between bands is already over 1 at 0.3 eV, the lowest energy that is looked at, so no onset is given. A clear window, in which it stays under 1 just above the plasmon, is looked for only where the plasmon lies under 5 eV.", "At 633 nm, by axis, ε is −2.9 + 25i across c and 0.66 + 23i along c. Depending on the polarisation, it reflects 59% across c and 56% along c, a contrast of 4 points by the unrounded values.", "The absorption of a small sphere of it in water has no strong, clear peak between 0.5 and 5 eV, but rises to 60 μm² per μm³ by 5 eV. The sphere's plasmon needs ε₁ near −3.5 and a small ε₂.", "From 0.33 eV to 0.77 eV the crystal is hyperbolic: ε₁ is negative for one polarisation and positive for another, and in both larger in size than ε₂. The loss matters least at 0.48 eV, where ε is 43 + 19i across c and −106 + 50i along c. Its lower end is set by the positive ε₁, and just beyond it ε is 25 + 26i across c. Its upper end is set by the negative ε₁, and just beyond it ε is −22 + 23i along c.", "Its free electrons move almost only along one direction. Such a metal often opens a gap by a Peierls distortion, which needs a larger cell or less symmetry than the relaxation allows."]}, "run_times": {"this_property": ["r²SCAN single point with independent-particle optics (9 atoms, 468 k-points, 112 bands, k·p interpolation between the k-points): 88 s on 4 vCPUs (AMD EPYC)."]}}